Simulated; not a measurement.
{"formula": "Zn5Se4S", "space_group": "R3m", "property": "lattice thermal conductivity", "of": {"temperature_K": 300}, "method": {"name": "the phonons' Boltzmann equation with three-phonon, four-phonon and isotope scattering, and wave-like tunnelling between branches, on forces from r²SCAN", "program": "The DFT code, phono3py 4.13 and FourPhonon 1.3, with our own scripts for the force constants", "known_error": "In our test of r²SCAN near 300 K on 44 crystals that are bonded in three dimensions, it lay typically 13% above single crystals' measured values and 50% above polycrystals', and one in ten was off by a factor of 2."}, "notes": ["Se and S are ordered here on sites with like surroundings, over which a real sample may mix them at random. The conductivity is the ordered model's. Scattering by disorder is left out, so the disordered alloy's may be several times lower, above all where it mixes unlike masses.", "The conductivity is a mean over directions, for the perfect lattice as it is at 0 K, whether or not that survives to this temperature.", "The force constants were fitted to the forces in 142 randomly displaced supercells, with Born charges found by perturbation theory with r²SCAN.", "The strongest bonds set the cubic forces' share, which says little of a loosely held atom.", "The carriers' medians are weighted by the heat that each mode carries, and that of the free path needn't be the product of the other two. These medians follow whichever modes still carry the heat, so more scattering can raise them.", "Branches are counted from the lowest at each wavevector.", "The phonons' mesh has 867 wavevectors, and a listed mode's share of the heat is that of all its equivalent wavevectors together. The modes nearest Γ also stand for the longer waves that the mesh misses, so their shares, and those of the lowest frequencies, depend on the mesh.", "Tunnelling between branches is in the conductivity, and is left out of the shares of the heat and of the medians.", "The grains' walls are taken to scatter every phonon. The values by axis within one grain have the bulk crystal's tunnelling.", "An element's sites are numbered in the order in which the structure lists them.", "Wavevectors q are in the reciprocal axes of the conventional cell.", "The remaining notes are on the crystal's structure and ground state.", "The gap in r²SCAN is typically 20 to 30% too narrow, by our tests."], "values": {"conductivity_W_per_m_K": 15, "conductivity_by_axis_W_per_m_K": {"a": 16, "b": 16, "c": 13}, "isotopically_pure_conductivity_W_per_m_K": 15, "conductivity_in_100_nm_grains_W_per_m_K": 6.1, "conductivity_by_axis_within_one_100_nm_grain_W_per_m_K": {"a": 6.8, "b": 6.8, "c": 4.5}, "frequency_below_which_heat_is_carried_in_100_nm_grains_cm-1": {"50%": 62, "90%": 121}, "percent_of_heat_by_the_lowest_three_branches_in_100_nm_grains": 40, "lattice_thermal_diffusivity_mm2_per_s": 8.4, "isochoric_heat_capacity_MJ_per_m3_K": 1.76, "heat_carriers": {"median_free_path_nm": 210, "median_speed_km_per_s": 2.5, "median_lifetime_ps": 86, "percent_of_heat_capacity_that_carries_half_the_heat": 0.82}, "frequency_below_which_heat_is_carried_cm-1": {"50%": 41, "90%": 89}, "percent_of_heat_by_frequency_cm-1": {"0 to 20": 13, "20 to 40": 36, "40 to 60": 24, "60 to 80": 14, "80 to 100": 5, "100 to 120": 3, "over 120": 4}, "percent_of_heat_by_branch": {"1": 23, "2": 20, "3": 13, "4": 7, "5": 11, "6": 5, "7 to 30": 20}, "modes_that_carry_the_most_heat": [{"branch": 3, "at": "q = (1/17, 0, 0)", "equivalent_wavevectors": 6, "frequency_cm-1": 28, "speed_km_per_s": 4.9, "lifetime_ps": 160, "percent_of_heat": 5.4}, {"branch": 2, "at": "q = (1/17, 0, 0)", "equivalent_wavevectors": 6, "frequency_cm-1": 15, "speed_km_per_s": 2.6, "lifetime_ps": 450, "percent_of_heat": 4.4}, {"branch": 5, "at": "q = (0, 1/17, 1)", "equivalent_wavevectors": 6, "frequency_cm-1": 41, "speed_km_per_s": 4.5, "lifetime_ps": 120, "percent_of_heat": 3.7}, {"branch": 1, "at": "q = (1/17, 0, 0)", "equivalent_wavevectors": 6, "frequency_cm-1": 13, "speed_km_per_s": 2.5, "lifetime_ps": 400, "percent_of_heat": 3.5}, {"branch": 4, "at": "q = (1/17, 0, 1)", "equivalent_wavevectors": 6, "frequency_cm-1": 39, "speed_km_per_s": 3.6, "lifetime_ps": 140, "percent_of_heat": 2.8}, {"branch": 5, "at": "q = (0, 0, 1)", "equivalent_wavevectors": 2, "frequency_cm-1": 34, "speed_km_per_s": 4.9, "lifetime_ps": 150, "percent_of_heat": 2.5}, {"branch": 1, "at": "q = (1/17, 1/17, 1)", "equivalent_wavevectors": 12, "frequency_cm-1": 29, "speed_km_per_s": 2.8, "lifetime_ps": 120, "percent_of_heat": 2.2}, {"branch": 2, "at": "q = (1/17, 1/17, 1)", "equivalent_wavevectors": 12, "frequency_cm-1": 31, "speed_km_per_s": 2.8, "lifetime_ps": 120, "percent_of_heat": 2.2}], "heat_capacity_weighted_anharmonic_linewidth_percent_of_frequency": 1.3, "cubic_forces_at_classical_thermal_displacements_percent_of_harmonic": 22, "four_phonon_percent_of_heat_carrying_phonons_scattering": 14, "tunnelling_percent_of_conductivity": 1}, "structure": {"cell": {"a": 3.967, "c": 48.6}, "sites": [["Zn", "3a", 0, 0, 0], ["Zn", "3a", 0, 0, 0.1978], ["Zn", "3a", 0, 0, 0.3956], ["Zn", "3a", 0, 0, 0.5988], ["Zn", "3a", 0, 0, 0.7968], ["Se", "3a", 0, 0, 0.1474], ["Se", "3a", 0, 0, 0.5484], ["Se", "3a", 0, 0, 0.7464], ["Se", "3a", 0, 0, 0.9495], ["S", "3a", 0, 0, 0.3476]], "relaxed_in": "r²SCAN", "starting_structure": "a calculated one from the Materials Project"}, "ground_state": {"method": "r²SCAN", "program": "dft", "energy_above_hull_meV_per_atom": 8, "magnetic_order": "none"}, "notes_on_the_results": {"notes": ["The conductivity would be 18% higher without four-phonon scattering, and 1% lower in the relaxation-time approximation.", "Our own correction for the longest sound waves, which phono3py's mesh samples poorly, gives 13% of the conductivity.", "By the fitted force constants, the lowest optical mode at Γ is 39 cm⁻¹, moving the atoms mostly perpendicular to c, with 51% of its kinetic energy on Se (20% on Se3 and 15% on Se4) and 48% on Zn (18% on Zn3 and 15% on Zn4); and the lowest mode of the waves that double the cell, at q = (0, 0, 3/2), is 22 cm⁻¹, moving the atoms mostly perpendicular to c, with 54% of its kinetic energy on Se (20% on Se1 and 20% on Se2) and 46% on Zn (17% on Zn2 and 17% on Zn5). Under 40 cm⁻¹ the fit can be off by tens of cm⁻¹, and can hide a weak instability.", "A separate calculation of its harmonic spectrum, by frozen waves, found no imaginary mode at its own wavevectors."]}, "run_times": {"this_property": ["Drawing of randomly displaced supercells: 1 s on 4 vCPUs (AMD EPYC).", "r²SCAN single point, 92 runs: from 10 s (50 atoms, 5 k-points) to 40 s (50 atoms, 24 k-points) on 16 vCPUs (AMD EPYC), summing to 22 min.", "r²SCAN single point, 54 runs: from 15 s (30 atoms, 9 k-points) to 36 s (40 atoms, 6 k-points) on 4 vCPUs (AMD EPYC), summing to 20 min.", "r²SCAN DFPT permittivity and Born charges with their ground state (10 atoms, 100 k-points, further k-points of its own for the field's response): 42 s on 16 vCPUs (AMD EPYC).", "phono3py and FourPhonon, phonon Boltzmann transport with three-phonon scattering and randomly sampled four-phonon processes, after a fit of force constants to given forces (10 atoms, 867 three-phonon q-points): 2.3 min on 16 vCPUs (AMD EPYC).", "Together these used 8.1 vCPU-hours."]}}